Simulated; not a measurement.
{"formula": "LaNi2Sn", "space_group": "Pmma", "property": "orbital make-up of the electronic states", "method": {"name": "r²SCAN, with Löwdin's projections of the states", "program": "our DFT code", "known_error": "In our tests on 61 crystals, our DFT code and VASP agreed within 0.05 eV on a centre and 1 point on a share nine times in ten, but another choice of orbitals often changes a share by 10 to 60% of itself, and typically moves a centre by 0.1 eV, or by 0.3 for an early metal's d and 0.7 for a metal's p."}, "notes": ["Our DFT code projects the states on free atoms' orbitals, made orthogonal by Löwdin's method, and our own script averages over energy, so counts and shares are approximate.", "A shell's centre is the mean energy of the middle 80% of its filled states, over all its element's atoms, and its marks are the means around their 10% and 90% points. Its count includes its share of the bonds, so a formally empty shell has one too.", "Energies are from the Fermi level, and states are counted down to −12 eV, or −17 for La 5d, Sn 5s and Sn 5p. A shell may have gaps between its marks, so its centre is a mean and needn't be a level. Weight in a distant band can pull a mark far out, and the centre too.", "Densities of states are of both spins, and are converged to about 5%, except beside narrow peaks and in dips. Those at the Fermi level are averaged over about 0.1 eV, so beside a steep edge they take in its tail.", "The rest of the states lies in shells that aren't named, such as most elements' outer s, or in no orbital, as between the atoms. Most metals' empty p shells aren't projected on, so their neighbours' counts and shares take in part of that weight.", "The d shell of La is wide enough to take in part of the neighbours' states, so its weight in the filled states and at the Fermi level can be too high.", "The f shell of La is empty in the free atom, so its count is mixed in from other states, and its weight in the filled states and at the Fermi level depends much on the projection.", "These states are calculated without spin–orbit coupling, which would split Sn 5p."], "caution": "The crystal's structure or ground state is in some doubt; see the notes after the results.", "values": {"filled_shells": {"La 5d": {"electrons_per_atom": 2.3, "centre_eV": -2.51, "lower_mark_eV": -6.1, "upper_mark_eV": -0.4}, "La 4f": {"electrons_per_atom": 0.2, "centre_eV": -1.66, "lower_mark_eV": -3.6, "upper_mark_eV": -0.3}, "Ni 3d": {"electrons_per_atom": 8.9, "centre_eV": -1.86, "lower_mark_eV": -3.1, "upper_mark_eV": -0.8}, "Sn 5s": {"electrons_per_atom": 1.4, "centre_eV": -7.67, "lower_mark_eV": -8.8, "upper_mark_eV": -3.3}, "Sn 5p": {"electrons_per_atom": 2.9, "centre_eV": -2.68, "lower_mark_eV": -4.9, "upper_mark_eV": -0.5}}, "states_at_the_fermi_level_per_eV_per_atom": 0.77, "mean_states_per_eV_per_atom_in_ranges_from_the_fermi_level": {"−1.5 to 0 eV": 1.46, "−0.3 to 0 eV": 0.73, "0 to 0.3 eV": 0.72, "0 to 1.5 eV": 0.6}, "shares_at_the_fermi_level_percent": {"Ni 3d": 44, "La 5d": 21, "Sn 5p": 20, "La 4f": 3, "Sn 5s": 1, "the rest": 10}, "states_at_the_fermi_level_per_eV_per_atom_of_its_element": {"La 5d": 0.64, "La 4f": 0.086, "Ni 3d": 0.68, "Sn 5s": 0.039, "Sn 5p": 0.62}}, "structure": {"cell": {"a": 5.36, "b": 4.102, "c": 7.195}, "sites": [["La", "2e", 0.25, 0, 0.2804], ["Ni", "2b", 0, 0.5, 0], ["Ni", "2e", 0.25, 0, 0.905], ["Sn", "2f", 0.25, 0.5, 0.6873]], "relaxed_in": "r²SCAN", "starting_structure": "a calculated one from the Alexandria database"}, "ground_state": {"method": "r²SCAN", "program": "our DFT code", "energy_above_hull_meV_per_atom": 21, "magnetic_order": "none"}, "notes_on_the_results": {"notes": ["Within 1.5 eV of the Fermi level the density of states, per eV and atom and averaged over about 0.1 eV, is highest (2.89) at −1.15 eV. It stays above half of that from −1.58 to −0.88 eV, which reaches beyond those 1.5 eV. Within 1.5 eV of the Fermi level it is lowest (0.49) at +1.25 eV.", "The remaining notes are on the crystal's structure and ground state.", "Learned potentials relaxed some other structures of this formula and put them higher, and DFT didn't calculate them, so one may still be lower."]}, "run_times": {"this_property": ["Our DFT code, r²SCAN single point with density of states (8 atoms, 315 k-points, 1,728-point k-mesh for the density of states): 22 s on 16 vCPUs (AMD EPYC)."]}}